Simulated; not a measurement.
{"formula": "Ti(TeO3)2", "space_group": "P2_1/c", "property": "relaxed structure and formation energy", "method": {"name": "r²SCAN", "program": "our DFT code", "known_error": "On oxides and halides in our tests, it missed measured formation enthalpies by 0.07 eV per atom and volumes by 1% on average. Its competing phases and elements may have used any of our builds. Put on one zero, their energies agreed within 0.13 meV per atom in nine of ten, but about one magnetic run in fifty ended in another state."}, "notes": ["A learned potential took the relaxation's first steps, and DFT finished it. No distortion of lower symmetry was looked for, except any that an order of spins or orbitals brings, so the crystal may be unstable against one.", "The values with spin–orbit coupling rest on a further run, with no atom moved. All the others leave it out. In our tests on six compounds, our DFT code and VASP differed by 0.01 eV per atom on average in the coupling's effect on the formation energy.", "The hull is built from a list of measured and predicted phases of these elements, in the same method. Most of those were relaxed by a learned potential and then loosely by DFT, which in a few left the potential's cell as it was.", "In our tests the cohesive energies of 22 transition metals missed by 0.4 eV per atom on average, and a compound carries its elements' errors in proportion.", "A label such as O1 counts that element's sites, in the structure's order.", "Our list of phases has no other structure of this formula, so none was compared.", "The gap in r²SCAN is typically 20 to 30% too narrow, by our tests."], "structure": {"cell": {"a": 4.878, "b": 8.441, "c": 7.135, "beta": 110.01}, "sites": [["Ti", "2a", 0, 0, 0], ["Te", "4e", 0.3959, 0.1486, 0.6835], ["O", "4e", 0.1092, 0.0655, 0.7733], ["O", "4e", 0.2851, 0.1379, 0.1847], ["O", "4e", 0.2999, 0.668, 0.5708]], "relaxed_in": "r²SCAN", "before_relaxation": {"source": "a guess, made by putting other elements into another crystal's structure, and relaxing or resizing it with learned potentials", "space_group": "P2_1/c", "cell": {"a": 4.91, "b": 8.52, "c": 7.08, "beta": 111.26}, "sites": [["Ti", "2a", 0, 0, 0], ["Te", "4e", 0.3899, 0.1509, 0.6826], ["O", "4e", 0.1028, 0.0698, 0.7722], ["O", "4e", 0.2897, 0.135, 0.1889], ["O", "4e", 0.2978, 0.6668, 0.5662]]}}, "values": {"formation_energy_eV_per_atom": -1.807, "energy_above_hull_meV_per_atom": 25, "cohesive_energy_eV_per_atom": 4.73, "band_gap_eV": 2.99, "gap_is_direct": false, "least_direct_gap_eV": 3.07, "density_g_per_cm3": 4.8, "volume_Å3_per_atom": 15.33, "magnetic_order": "none", "formation_energy_with_spin_orbit_eV_per_atom": -1.795, "band_gap_with_spin_orbit_eV": 2.98, "least_direct_gap_with_spin_orbit_eV": 3.06, "dimensions_of_bonding": 3, "is_polar": false, "nearest_neighbours_Å": {"Te–O": 1.86, "Ti–O": 1.94}, "neighbours": {"Ti": "6 O (2 at 1.94, 2 at 1.95 and 2 at 1.97 Å) [TiO₆ octahedron, angles 87 to 93°]", "Te": "3 O (1 at 1.86 and 2 at 1.88 Å) [TeO₃ trigonal pyramid]", "O1": "1 Te at 1.86 Å and 1 Ti at 1.95 Å (Te–O–Ti 147°)", "O2": "1 Te at 1.88 Å and 1 Ti at 1.94 Å (Te–O–Ti 135°)", "O3": "1 Te at 1.88 Å and 1 Ti at 1.97 Å (Te–O–Ti 117°)"}, "lowest_mixture_of_other_formulas": [{"formula": "TiTe3O8", "space_group": "Ia-3", "share_of_atoms": 0.889, "formation_energy_eV_per_atom": -1.645, "structure_is_from": "the Materials Project"}, {"formula": "TiO2", "space_group": "I4_1/amd", "share_of_atoms": 0.111, "formation_energy_eV_per_atom": -3.326, "structure_is_from": "the Materials Project"}], "energy_above_that_mixture_meV_per_atom": 25}, "notes_on_the_results": {"notes": ["Through its 6 O, Ti shares corners with 6 Te. Through its 3 O, Te shares corners with 3 Ti.", "The formation energy is relative to ω-Ti (lower in r²SCAN than its usual form), trigonal Te and O₂ molecules.", "The TiO₂ in the mixture lies 14 meV per atom below its usual form, which is in space group P4_2/mnm (COD 9001681).", "The relaxed crystal is itself among the listed phases, one built by analogy with a form of TiSe₂O₆.", "No moments survive from a start with parallel spins.", "The band gap is indirect, from a point near k = (0.03, 0, 0.38) to Γ. The least direct gap lies at Γ. Here k is in the reciprocal axes of the conventional cell."]}, "run_times": {"relaxation_and_ground_state": ["The learned potential PET-MAD, first guess at the structure, which DFT may not use (18 atoms): 15 s on 4 vCPUs (AMD EPYC).", "Our DFT code, r²SCAN single point, 2 runs (18 atoms): 12 s (24 k-points) and 27 s (40 k-points, spin-polarised) on 4 vCPUs (AMD EPYC).", "Our DFT code, r²SCAN single point (18 atoms, 144 k-points): 8 s on 16 vCPUs (AMD EPYC).", "Our DFT code, r²SCAN relaxation (18 atoms, 40 k-points, 7 steps): 11 s on 16 vCPUs (AMD EPYC).", "Our DFT code, r²SCAN single point with band energies (18 atoms, 40 k-points, bands at 104 k-points): 15 s on 16 vCPUs (AMD EPYC).", "Our DFT code, r²SCAN single point with band energies, 2 runs (18 atoms, 40 k-points): 14 s (bands at 10 k-points) and 17 s (bands at 15 k-points) on 4 vCPUs (AMD EPYC).", "Our DFT code, r²SCAN+SOC single point with band energies (18 atoms, 24 k-points, bands at 13 k-points): 12 s on 16 vCPUs (AMD EPYC).", "Together these used 18 vCPU-minutes."]}}